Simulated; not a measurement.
{"formula": "GdMoO4Cl", "space_group": "C2/m", "property": "magnetic ordering temperature, exchange couplings and magnons", "method": {"name": "r²SCAN fit to collinear orders' energies, with a classical Monte Carlo", "program": "The DFT code and UppASD 6.0.2", "known_error": "Our tests had too few crystals with such spins to give its error."}, "notes": ["These values belong to the calculated collinear order, which may well not be the real one, and another order would have others.", "The couplings are from the energies of collinear orders, with the relaxed crystal held. 16 runs were made, in cells of up to 28 atoms. The k-meshes have 24 to 48 points.", "The model leaves out anisotropy, which can hold a collinear order against a small gain.", "The Curie–Weiss temperature is much rougher than an ordering temperature, and can have the wrong sign where couplings compete.", "A coupling's neighbours are the number of such pairs that an atom of its first site has, on average.", "With the same couplings, quantum spins S would have mean-field and Curie–Weiss temperatures (S + 1)/S times as large as these classical ones.", "The model leaves out the spins' dipolar energy, which matters where they order at a few kelvin.", "The remaining notes are on the crystal's structure and ground state.", "In a wide-gap oxide of Ti, V, Nb, Ta, Mo or W, the gap in r²SCAN is typically 0 to 15% below the measured edge of absorption, by our tests.", "r²SCAN can choose the wrong magnetic order, or give one to a crystal that really has none."], "caution": "Some of these results are doubtful; see the notes after them.", "values": {"neel_temperature_K": null, "mean_field_temperature_K": null, "curie_weiss_temperature_K": -0.43, "model_keeps_the_order": false, "magnon_bandwidth_meV": null, "mean_spins_with_what_they_induce_μB": {"Gd": 7.0}, "chief_couplings": [{"pair": "Gd–Gd", "distance_Å": 4.09, "neighbours": 2, "spins": "opposed", "J_meV": -0.11}, {"pair": "Gd–Gd", "distance_Å": 4.39, "neighbours": 1, "spins": "opposed", "J_meV": 0.08}, {"pair": "Gd–Gd", "distance_Å": 6.33, "neighbours": 4, "spins": "parallel", "J_meV": 0.01}, {"pair": "Gd–Gd", "distance_Å": 6.36, "neighbours": 3, "spins": "opposed", "J_meV": -0.01}, {"pair": "Gd–Gd", "distance_Å": 6.58, "neighbours": 1, "spins": "opposed", "J_meV": 0.02}, {"pair": "Gd–Gd", "distance_Å": 6.89, "neighbours": 2, "spins": "parallel", "J_meV": 0.0}]}, "structure": {"cell": {"a": 10.321, "b": 7.327, "c": 6.891, "beta": 107.05}, "sites": [["Gd", "4i", 0.2225, 0, 0.113], ["Mo", "4i", 0.3627, 0, 0.7324], ["O", "4i", 0.2951, 0, 0.4693], ["O", "4i", 0.4602, 0, 0.203], ["O", "8j", 0.1978, 0.3124, 0.1526], ["Cl", "4i", 0.0105, 0, 0.7632]], "relaxed_in": "r²SCAN", "starting_structure": "a calculated one from the Materials Project"}, "ground_state": {"method": "r²SCAN", "program": "dft", "energy_above_hull_meV_per_atom": 0, "magnetic_order": "antiferromagnetic", "kind_of_order_is_decided_in_this_method": false}, "notes_on_the_results": {"notes": ["They are fitted to E = −Σ J e·e over pairs of unit vectors, so a positive J favours parallel spins. There are 7 couplings, out to 6.9 Å, which take in those of longer bonds. The fit misses the energies by 0.00 meV per spin, where those energies span 0.33 meV per spin.", "All of one atom's couplings add up to: Gd +0.21 meV. In such a sum each counts as positive where it favours this order. In the model, parallel spins lie 0.16 meV per spin above this order, with the structure held.", "Cooled in UppASD, the model ends in a spiral or canted state, 0.03 meV per spin below this order. That gain is 21.5% of the cooled state's energy. In that state the Gd–Gd pairs at 4.39 Å that are opposed in this order have a mean cosine of +0.80, and the Gd–Gd pairs at 6.33 Å that are parallel in this order have a mean cosine of −0.60.", "In a classical Monte Carlo (UppASD) the cooled state orders at 0.43 K, against 1.0 K in mean field. Since that state isn't the collinear order that was calculated, neither of its temperatures is given as a value.", "The remaining notes are on the crystal's structure and ground state.", "The magnetic order is undecided, since the lowest states are too close to rank with confidence.", "The gap depends on the order: in r²SCAN and on the same k-points, another state, with a net moment of 7.0 μB per formula unit, has a gap that is 0.07 eV narrower."]}, "run_times": {"this_property": ["r²SCAN single point, 2 runs (14 atoms, 48 k-points, spin-polarised): 17 to 25 s each on 4 vCPUs (AMD EPYC).", "r²SCAN single point, 14 runs (28 atoms, spin-polarised): from 13 s to 20 s (both of those: 24 k-points) on 16 vCPUs (AMD EPYC), summing to 3.8 min.", "UppASD, classical Heisenberg Monte Carlo temperature scan with the model's ground state (2 spins and 13 couplings per cell, supercells of some thousands of spins): 44 s on 16 vCPUs (AMD EPYC).", "Together these used 75 vCPU-minutes."]}}